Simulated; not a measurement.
{"formula": "CaMgMo2O8", "space_group": "I-4m2", "property": "refractive index and optical absorption", "method": {"name": "r²SCAN by independent particles, moved to HSE06's gap, without excitons, local fields, phonons or spin–orbit coupling", "program": "dft", "known_error": "In our tests on 54 crystals with direct gaps over 1.2 eV, it missed the refractive index measured below the gap by 3% on average, while Abbe numbers were about a quarter too high, and absorption near the edge was often only half the measured."}, "notes": ["The onsets share the error of HSE06's gap. In our tests on 35 oxides of early transition metals to which it gave over 4 eV, HSE06's gap was always wider than the measured one, mostly an edge of absorption, by 1.0 eV on average.", "The remaining notes are on the crystal's structure and ground state.", "In a wide-gap oxide of Ti, V, Nb, Ta, Mo or W, the gap in r²SCAN is typically 0 to 15% below the measured edge of absorption, by our tests."], "structure": {"cell": {"a": 7.093, "c": 6.541}, "sites": [["Ca", "2a", 0, 0, 0], ["Mg", "2c", 0, 0.5, 0.25], ["Mo", "2b", 0, 0, 0.5], ["Mo", "2d", 0, 0.5, 0.75], ["O", "8i", 0.2006, 0, 0.6622], ["O", "8i", 0.308, 0, 0.0804]], "relaxed_in": "r²SCAN", "starting_structure": "a calculated one from the Alexandria database"}, "values": {"refractive_index_at_long_wavelengths": 1.97, "electronic_permittivity": 3.88, "refractive_index_at_589_nm": 2.01, "refractive_index_at_589_nm_by_polarisation": {"across c": 1.98, "along c": 2.08}, "birefringence_at_long_wavelengths": 0.097, "birefringence_at_589_nm": 0.104, "abbe_number": 31, "onset_of_direct_absorption_at_1_per_μm_eV": 5.4, "onset_above_band_gap_eV": 0.18, "onset_of_direct_absorption_at_10_per_μm_eV": 5.64, "direct_absorption_at_589_nm_per_μm": 0, "efficiency_of_an_ideal_solar_cell_0.5_μm_thick_by_direct_absorption_percent": 0.0}, "ground_state": {"method": "r²SCAN", "program": "dft", "energy_above_hull_meV_per_atom": 102, "magnetic_order": "none"}, "notes_on_the_results": {"notes": ["Every transition is moved up by 1.07 eV, which makes the least direct gap 5.23 eV, as in HSE06. That is also its band gap.", "The transition across r²SCAN's least direct gap, at Γ, is forbidden or nearly so: its Kane energy 2|p|²/m is under 0.01 eV. The first transition at that point whose mean Kane energy is 1 eV or more lies 0.17 eV higher.", "Some polarisation reaches 1 per μm at 5.39 eV, and at 5.62 eV all of them do, a spread of 0.23 eV. By axis, it is first reached at 5.39 eV across c and 5.62 eV along c.", "Up to 12 eV, the mean ε₂, smoothed by 0.1 eV, has peaks of 7.3 at 6.4 eV, 5.4 at 9.3 eV and 5.8 at 9.8 eV."]}, "run_times": {"this_property": ["HSE06 single point with band energies (12 atoms, 32 k-points, bands at 1 k-point): 11 s on 16 vCPUs (AMD EPYC).", "r²SCAN single point with independent-particle optics (12 atoms, 5×5×5 k-mesh, 99 bands, k·p interpolation between the k-points): 46 s on 4 vCPUs (AMD EPYC).", "r²SCAN single point with independent-particle optics (12 atoms, 5×5×5 k-mesh, 1 k-point for the optics, 37 empty bands): 15 s on 4 vCPUs (AMD EPYC).", "Together these used 7.0 vCPU-minutes."]}}